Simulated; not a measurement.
{"material": "amorphous SiO₂/largely crystalline HfO₂ with an oxide layer of 50% Mo and 50% Pm", "family": "dipole layers between amorphous silica and largely crystalline hafnia", "design": {"dopant": "Mo", "codopant": "Pm", "share": 50}, "added_cations_1e14_per_cm2": {"Mo": 3.63, "Pm": 3.63}, "method": "Learned potentials made this structure. NEP89 quenched the two films, and PET-MAD relaxed them, and then, with every mass set to 25 u, melted the middle of the stack at 5000 K, held it at 3200 K for 4.5 ps, cooled it to 1400 K in 9 ps and then to 100 K, and relaxed it. r²SCAN in our DFT code at 500 eV (PAW, Γ point, dipole correction) then relaxed it for up to 12 steps, towards 0.12 eV/Å. Atoms tagged 0 stayed where the potentials put them, and those tagged 2 moved as one body. The undoped stacks' and crystalline oxides' values were calculated beforehand in our DFT code, with the same PAW files. A threshold shift is the vacuum step of a blank, which is the same stack with a layer of HfO₂, less this stack's. The learned potential is poor for open 4f shells, so it melted La in place of Pm, and only the DFT relaxation tells the two apart. There Pm is trivalent, with its 4f electrons held in the core, so their levels are left out of the gap.", "check_against_measurements": "This method missed its check: for six elements, differences between mean shifts were 0.32 V off, where 0.25 was allowed and predicting no change gives 0.44. That supports a large change's direction, and not its size. The other quantities are unchecked. No measured shift was compared for Mo. No measured shift was compared for Pm.", "limits": "There is no silicon channel, gate metal or fixed charge, and the layer was put at the interface by hand. The potentials have no explicit long-range electrostatics. PET-MAD's energies favour large dipoles more than r²SCAN's do, so it probably exaggerates differences between layers. The slab's free faces can set its gap. The melt's height is fixed by an assumed volume for each oxide, which the added thickness mostly repeats.", "note": "This is one small glass. Its step scatters from glass to glass by 0.6 to 1.2 V, depending on the layer, so only the mean of many is a prediction. A state's shares are as our DFT code divides it among the atoms, and another division would give other shares.", "caution": "Some of these results are doubtful; see the notes after them.", "zero_of_the_shifts": "The blank only adds HfO₂ to HfO₂, which should shift nothing, yet its vacuum step lies 0.26 ± 0.05 V from that of the stack with no layer, for an unknown cause. So the zero of these shifts is unsure by about that much, and those from the blank were mostly more negative than the measured ones.", "threshold_shift_of_all_cells_V": {"mean": -0.366, "standard_error": 0.074, "cells": 124, "mean_from_the_stack_with_no_layer": -0.095}, "r2SCAN": {"vacuum_step_hafnia_less_silica_eV": -1.23, "slab_gap_eV": 2.398, "highest_filled_state_shares": {"Si": 0.0, "O": 0.92, "Hf": 0.01, "Mo": 0.0, "Pm": 0.07}, "lowest_empty_state_shares": {"Si": 0.0, "O": 0.37, "Hf": 0.02, "Mo": 0.59, "Pm": 0.02}, "threshold_shift_V": 0.379, "largest_force_left_eV_per_angstrom": 0.318, "dopants": {"Mo": {"effective_coordination_number": 4.0, "oxygen_bond_angstrom": 1.789, "share_of_its_oxygens_on_Si": 0.06, "share_of_its_oxygens_on_Hf": 0.47}, "Pm": {"effective_coordination_number": 4.19, "oxygen_bond_angstrom": 2.312, "share_of_its_oxygens_on_Si": 0.37, "share_of_its_oxygens_on_Hf": 0.32}}, "Si_O_Si_bridges": 45, "oxygens_on_one_Si": 6, "O_O_bonds": 0}, "structure_from_the_learned_potentials": {"cell_angstrom": [10.5, 10.5, 30.0], "elements": "Si O Si O O O O O O Si O O O O Si Si O Si O Si O O O O Si O Si Si O O Si O O Si Si Si O O O Si O Si O O O Si Si Si Si O O O O O O O O O O O Si Si O O Si O O Si O O O O O O O Hf Hf O O Hf O O O Hf O O Hf O Hf O O Hf O Hf O O Hf Hf O O Hf O O Hf O O O O Hf Hf Hf O O O O O Hf O Hf O O O O O O O O Hf Hf O O O Hf Hf Hf O O O O O O Hf Hf O O O O O O O O Mo Mo Pm Pm O O Mo O O O O O Pm Pm O O O Mo O", "tags": "00010100001101010001111001111001111101100101001000011001000111011110001111212111112121212121211111221211212122221112212222211211122122121222122211111111111111111111111111", "positions_angstrom": [[9.522, 5.212, 6.374], [1.116, 10.161, 7.584], [8.882, 2.516, 6.367], [1.348, 10.031, 11.674], [2.77, 6.05, 5.541], [8.512, 3.211, 12.622], [8.828, 3.955, 5.59], [6.67, 3.954, 8.94], [2.35, 8.626, 5.659], [1.227, 9.735, 5.994], [10.019, 8.315, 12.374], [9.476, 5.72, 12.281], [7.623, 1.512, 6.1], [4.397, 8.358, 9.961], [9.323, 7.994, 6.313], [3.407, 4.444, 9.117], [2.025, 3.406, 5.279], [4.542, 7.228, 8.824], [2.175, 1.933, 7.329], [2.591, 0.5, 11.222], [8.48, 1.176, 10.422], [0.179, 1.329, 9.097], [2.302, 1.975, 11.771], [5.944, 7.46, 8.006], [6.15, 8.318, 6.626], [3.993, 10.397, 11.678], [8.918, 7.186, 11.935], [9.944, 8.008, 9.424], [2.723, 0.569, 9.601], [8.635, 5.38, 7.741], [1.447, 2.0, 5.872], [6.368, 9.946, 10.668], [6.12, 2.066, 10.848], [6.19, 7.769, 13.542], [9.365, 4.206, 11.728], [1.964, 3.581, 11.618], [1.71, 0.561, 5.151], [4.271, 3.121, 9.392], [5.453, 6.552, 14.296], [3.375, 7.465, 6.109], [9.518, 6.581, 5.531], [7.074, 0.808, 11.237], [7.717, 8.217, 6.206], [4.297, 5.766, 9.469], [3.365, 7.484, 7.735], [2.111, 4.739, 6.255], [1.028, 8.39, 11.709], [8.258, 4.146, 8.716], [6.875, 0.624, 7.266], [3.033, 4.495, 7.55], [9.944, 7.774, 7.819], [6.555, 8.86, 14.718], [0.355, 3.517, 11.864], [5.924, 9.937, 6.718], [8.842, 2.826, 7.965], [9.749, 9.559, 9.76], [4.935, 7.755, 5.654], [0.576, 4.932, 6.753], [10.242, 9.147, 5.625], [0.869, 7.726, 10.196], [9.265, 0.464, 9.192], [5.792, 2.661, 9.382], [5.98, 1.523, 8.258], [8.77, 7.26, 10.295], [4.997, 9.244, 11.157], [8.973, 4.282, 10.148], [5.15, 8.279, 12.43], [1.67, 0.915, 8.482], [10.326, 1.927, 5.995], [8.086, 10.448, 8.111], [2.154, 4.217, 10.118], [2.111, 7.622, 12.571], [5.145, 0.275, 17.31], [6.722, 9.211, 19.159], [1.444, 4.653, 24.844], [1.328, 10.436, 19.337], [8.449, 6.098, 23.314], [1.068, 10.164, 17.255], [8.431, 8.889, 20.992], [10.201, 7.793, 20.701], [9.831, 2.983, 16.081], [1.418, 1.115, 21.149], [6.692, 2.263, 22.838], [10.19, 2.512, 20.734], [1.437, 2.21, 24.781], [10.244, 6.374, 19.321], [3.192, 3.506, 24.42], [3.038, 6.513, 19.158], [6.694, 3.512, 24.425], [4.996, 3.621, 20.957], [4.947, 9.904, 24.841], [3.202, 2.464, 20.699], [10.19, 7.505, 22.823], [3.185, 7.784, 20.756], [8.425, 1.122, 21.169], [1.526, 8.932, 20.734], [8.431, 10.352, 19.516], [5.025, 10.428, 19.379], [6.697, 10.232, 23.027], [8.449, 9.91, 24.838], [6.722, 2.543, 20.736], [3.197, 4.976, 23.029], [10.186, 1.16, 19.251], [6.705, 7.792, 20.669], [10.193, 10.232, 23.017], [4.94, 6.348, 21.071], [3.191, 2.255, 22.833], [1.507, 6.372, 21.186], [4.947, 0.847, 23.318], [10.196, 8.759, 24.407], [1.444, 0.844, 23.306], [10.185, 2.259, 22.827], [3.399, 8.915, 18.742], [1.372, 4.804, 17.384], [8.424, 6.381, 21.159], [8.445, 2.217, 24.79], [4.947, 6.095, 23.317], [6.796, 6.452, 19.109], [3.198, 8.758, 24.411], [6.707, 7.511, 22.832], [3.2, 7.504, 22.828], [3.198, 10.228, 23.02], [4.941, 4.656, 24.849], [2.491, 7.351, 16.263], [4.89, 8.907, 20.844], [1.446, 7.462, 24.776], [4.989, 1.11, 21.112], [1.413, 5.029, 19.508], [8.519, 5.153, 19.515], [8.456, 7.467, 24.789], [6.696, 4.983, 23.035], [10.159, 3.877, 19.168], [8.444, 0.851, 23.312], [1.446, 6.09, 23.31], [4.987, 5.044, 19.478], [4.939, 2.213, 24.794], [6.424, 1.139, 15.159], [4.952, 7.463, 24.787], [8.446, 4.661, 24.845], [10.195, 4.977, 23.024], [6.723, 3.931, 19.051], [6.702, 8.76, 24.417], [10.192, 3.507, 24.416], [1.447, 9.904, 24.831], [9.54, 8.166, 16.32], [7.568, 7.407, 12.773], [10.088, 9.151, 19.141], [8.43, 3.677, 20.961], [2.758, 4.407, 12.717], [6.754, 1.267, 19.163], [5.056, 8.307, 16.722], [5.483, 10.233, 15.608], [10.364, 4.63, 16.441], [3.004, 6.2, 13.964], [6.826, 6.393, 16.398], [7.575, 0.551, 12.713], [9.99, 0.056, 14.908], [9.949, 9.824, 16.509], [8.87, 5.322, 17.27], [4.022, 10.275, 14.765], [3.252, 3.954, 19.236], [8.54, 0.13, 17.343], [1.447, 3.614, 20.959], [9.65, 1.281, 12.9], [7.375, 2.534, 16.892], [0.299, 5.39, 14.959], [4.663, 5.897, 17.46], [3.155, 0.988, 19.261], [3.686, 7.477, 17.493], [6.578, 4.302, 16.077]]}, "structure_after_r2SCAN": {"cell_angstrom": [10.5, 10.5, 30.0], "elements": "Si O Si O O O O O O Si O O O O Si Si O Si O Si O O O O Si O Si Si O O Si O O Si Si Si O O O Si O Si O O O Si Si Si Si O O O O O O O O O O O Si Si O O Si O O Si O O O O O O O Hf Hf O O Hf O O O Hf O O Hf O Hf O O Hf O Hf O O Hf Hf O O Hf O O Hf O O O O Hf Hf Hf O O O O O Hf O Hf O O O O O O O O Hf Hf O O O Hf Hf Hf O O O O O O Hf Hf O O O O O O O O Mo Mo Pm Pm O O Mo O O O O O Pm Pm O O O Mo O", "tags": "00010100001101010001111001111001111101100101001000011001000111011110001111212111112121212121211111221211212122221112212222211211122122121222122211111111111111111111111111", "positions_angstrom": [[9.522, 5.212, 6.374], [1.116, 10.161, 7.584], [8.882, 2.516, 6.367], [1.368, 10.132, 11.701], [2.77, 6.05, 5.541], [8.564, 3.213, 12.636], [8.828, 3.955, 5.59], [6.67, 3.954, 8.94], [2.35, 8.626, 5.659], [1.227, 9.735, 5.994], [10.177, 8.212, 12.373], [9.826, 5.584, 12.224], [7.623, 1.512, 6.1], [4.389, 8.289, 10.014], [9.323, 7.994, 6.313], [3.4, 4.449, 9.117], [2.025, 3.406, 5.279], [4.542, 7.228, 8.824], [2.175, 1.933, 7.329], [2.661, 0.542, 11.233], [8.479, 1.194, 10.408], [0.175, 1.307, 9.088], [2.604, 2.047, 11.768], [5.944, 7.46, 8.006], [6.15, 8.318, 6.626], [4.011, 10.32, 11.687], [9.17, 7.015, 11.883], [10.059, 8.031, 9.414], [2.729, 0.577, 9.602], [8.635, 5.38, 7.741], [1.447, 2.0, 5.872], [6.318, 9.987, 10.447], [6.11, 2.081, 10.831], [6.491, 7.702, 13.44], [9.492, 4.086, 11.69], [2.022, 3.577, 11.637], [1.71, 0.561, 5.151], [4.259, 3.12, 9.364], [5.668, 6.6, 14.283], [3.375, 7.465, 6.109], [9.518, 6.581, 5.531], [7.039, 0.785, 11.128], [7.717, 8.217, 6.206], [4.317, 5.754, 9.446], [3.365, 7.484, 7.735], [2.111, 4.739, 6.255], [1.168, 8.466, 11.701], [8.258, 4.146, 8.716], [6.875, 0.624, 7.266], [3.033, 4.495, 7.55], [9.944, 7.774, 7.819], [7.233, 8.706, 14.535], [0.415, 3.246, 11.795], [5.924, 9.937, 6.718], [8.842, 2.826, 7.965], [9.686, 9.54, 9.792], [4.935, 7.755, 5.654], [0.576, 4.932, 6.753], [10.242, 9.147, 5.625], [1.025, 7.884, 10.15], [9.262, 0.454, 9.197], [5.779, 2.672, 9.366], [5.98, 1.523, 8.258], [9.005, 7.126, 10.263], [5.055, 9.233, 11.125], [8.998, 4.23, 10.146], [5.458, 8.357, 12.411], [1.67, 0.915, 8.482], [10.326, 1.927, 5.995], [8.086, 10.448, 8.111], [2.156, 4.239, 10.131], [2.324, 7.762, 12.529], [6.208, 0.539, 17.084], [7.619, 9.478, 19.038], [2.324, 4.929, 24.686], [2.225, 10.738, 19.196], [9.329, 6.374, 23.156], [2.024, 10.655, 17.101], [9.34, 9.144, 20.831], [11.115, 8.065, 20.543], [10.445, 3.227, 16.24], [2.312, 1.403, 20.985], [7.572, 2.538, 22.68], [11.036, 2.807, 20.569], [2.317, 2.485, 24.624], [11.095, 6.654, 19.162], [4.072, 3.781, 24.263], [3.878, 6.802, 18.987], [7.574, 3.788, 24.267], [5.865, 3.889, 20.819], [5.827, 10.179, 24.683], [4.071, 2.742, 20.538], [11.07, 7.781, 22.665], [4.067, 8.053, 20.602], [9.3, 1.396, 21.015], [2.44, 9.219, 20.593], [9.348, 10.589, 19.371], [5.92, 10.685, 19.205], [7.577, 10.508, 22.87], [9.33, 10.186, 24.681], [7.593, 2.806, 20.585], [4.077, 5.252, 22.871], [11.062, 1.447, 19.112], [7.58, 8.06, 20.522], [11.073, 10.507, 22.859], [5.787, 6.621, 20.937], [4.072, 2.531, 22.675], [2.376, 6.648, 21.024], [5.827, 1.122, 23.161], [11.077, 9.034, 24.249], [2.324, 1.119, 23.148], [11.065, 2.535, 22.669], [4.273, 9.186, 18.542], [2.138, 5.107, 17.226], [9.282, 6.656, 21.0], [9.325, 2.493, 24.632], [5.827, 6.37, 23.16], [7.586, 6.695, 18.992], [4.078, 9.033, 24.253], [7.587, 7.786, 22.674], [4.08, 7.779, 22.67], [4.079, 10.504, 22.862], [5.821, 4.931, 24.691], [3.348, 7.633, 16.092], [5.758, 9.187, 20.669], [2.326, 7.738, 24.618], [5.891, 1.373, 20.943], [2.268, 5.313, 19.338], [9.33, 5.446, 19.358], [9.336, 7.742, 24.631], [7.576, 5.258, 22.877], [10.975, 4.175, 18.974], [9.324, 1.126, 23.154], [2.326, 6.365, 23.152], [5.859, 5.307, 19.347], [5.82, 2.488, 24.637], [7.91, 0.991, 15.079], [5.832, 7.738, 24.629], [9.326, 4.936, 24.688], [11.075, 5.252, 22.867], [7.577, 4.166, 18.891], [7.582, 9.036, 24.259], [11.072, 3.782, 24.259], [2.328, 10.179, 24.674], [10.858, 8.54, 16.048], [7.752, 7.069, 12.636], [11.042, 9.432, 19.002], [9.284, 3.962, 20.81], [2.705, 4.523, 12.713], [7.654, 1.518, 19.008], [5.965, 8.553, 16.62], [6.59, 10.327, 15.438], [11.034, 4.877, 16.446], [3.191, 6.31, 13.878], [7.387, 6.256, 16.095], [7.467, 0.398, 12.594], [10.821, 0.493, 14.732], [10.956, 10.215, 16.315], [9.551, 5.722, 17.13], [5.238, 10.722, 14.542], [4.105, 4.233, 19.094], [9.476, 0.294, 17.23], [2.288, 3.893, 20.778], [9.462, 1.235, 12.965], [8.149, 2.519, 16.87], [0.906, 5.536, 14.886], [5.466, 6.098, 17.336], [4.076, 1.272, 19.1], [4.548, 7.735, 17.32], [7.29, 4.199, 15.893]]}, "notes_on_the_results": {"known_limit": "Where our DFT code holds a lanthanide's 4f shell in the core, it uses pslibrary's PAW files with an added f projector. That projector was set by agreement with VASP, so a repeat in VASP isn't wholly independent. "}, "run_times": ["melt and quench of 2 cells with the learned potential PET-MAD, 64 runs (170 atoms): 2,472 to 7,018 s each on 4 vCPUs (AMD EPYC, Intel Xeon).", "r²SCAN relaxation in our DFT code, 126 runs (170 atoms): 130 to 1,284 s each on 16 vCPUs (AMD EPYC, Intel Xeon).", "HSE06 single point in our DFT code, 4 runs (170 atoms): 498 to 1,972 s each on 16 vCPUs (AMD EPYC, Intel Xeon)."]}